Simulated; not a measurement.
{"formula": "SrCa2Ag2Ge2", "space_group": "R-3m", "property": "electric field gradients and quadrupole couplings", "method": {"name": "r²SCAN", "program": "dft", "known_error": "In our tests on 74 crystals, 83 quadrupole couplings of various elements lay typically 10% from the measured ones, and within 25% four times in five, though small ones can be far off."}, "notes": ["The gradients are for atoms at rest. Vzz is the tensor's principal value of largest size. A coupling is the size of eQVzz/h, for the isotope's tabulated quadrupole moment Q (Stone, IAEA, INDC(NDS)-0833, 2021)."], "caution": "Some of these results are doubtful; see the notes after them.", "values": {"sites": {"Sr": {"Vzz_1e21_V_per_m2": -0.65, "asymmetry": 0.0, "isotope": "87Sr", "quadrupole_coupling_size_MHz": 4.77, "highest_NQR_line_MHz": 0.795}, "Ca": {"Vzz_1e21_V_per_m2": 1.16, "asymmetry": 0.0, "Vzz_axis": "along c", "isotope": "43Ca", "quadrupole_coupling_size_MHz": 1.14, "highest_NQR_line_MHz": 0.245}, "Ag": {"Vzz_1e21_V_per_m2": 17.8, "asymmetry": 0.0}, "Ge": {"Vzz_1e21_V_per_m2": 0.74, "asymmetry": 0.0, "isotope": "73Ge", "quadrupole_coupling_size_MHz": 3.5, "highest_NQR_line_MHz": 0.584}}}, "structure": {"cell": {"a": 4.696, "c": 27.908}, "sites": [["Sr", "3a", 0, 0, 0], ["Ca", "6c", 0, 0, 0.1279], ["Ag", "6c", 0, 0, 0.4091], ["Ge", "6c", 0, 0, 0.2503]], "relaxed_in": "r²SCAN", "starting_structure": "a calculated one from the Alexandria database"}, "ground_state": {"method": "r²SCAN", "program": "dft", "energy_above_hull_meV_per_atom": 33, "magnetic_order": "none"}, "notes_on_the_results": {"notes": ["At Sr, Ag and Ge, a coarser mesh of k-points may change the gradient by up to a quarter, or by 0.04 × 10²¹ V/m² where it is small."]}, "run_times": {"this_property": ["r²SCAN single point with electric field gradients, 2 runs (7 atoms): 10 s (1,323 k-points) and 14 s (2,700 k-points) on 16 vCPUs (AMD EPYC)."]}}